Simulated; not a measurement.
{"series": "HfO2 with 1 X on cation sites and 1 anion vacancy, in a cell of 32 formula units, as a (001) film at 0% strain", "what_changes": "the element X", "about": "These values are gathered from the members' own records, and the series may have further members that aren't given here. A pair of members is compared in the methods that have both. The methods disagree on it if two put it in opposite orders, each by more than any stated margin, and it's otherwise too close to tell if one is within that margin. Signs are counted likewise. A percentage is null where the mean size is within the margin. Agreement between methods doesn't show that they're right.", "quantities": [{"quantity": "the monoclinic (P2₁/c) phase's energy over that of the polar phase in the film's named orientation, in meV per formula unit"}, {"quantity": "the tetragonal (P4₂/nmc) phase's energy over that of the polar phase in the film's named orientation, in meV per formula unit"}, {"quantity": "the best-oriented polar phase's energy over that of the polar phase in the film's named orientation, in meV per formula unit"}, {"quantity": "the polar phase's gap, in eV", "methods_and_checks": ["DFT, from structures that the learned potential PET-MAD proposed. Each semilocal functional has its own relaxations, and any other method is a single point on those of r²SCAN+rVV10. A film is a bulk cell, strained from its own composition's stress-free polar phase. The gap counts a defect's level. The nearest checks against measurements follow. The HSE06 gap, against a film of Hf0.5Zr0.5O2: 6% too high on 1 value (mark 10%). This met our marks."], "agreement": {"margin": 0.03, "all methods": {"on_each_pair's_order": {"agree": 8, "disagree": 0, "too_close_to_tell": 2}}, "r²SCAN against r²SCAN+rVV10": {"on_each_pair's_order": {"agree": 9, "disagree": 0, "too_close_to_tell": 1}, "mean_difference": 0.07, "mean_absolute_difference_as_percent_of_the_mean_size": 1.7}, "PBEsol against r²SCAN+rVV10": {"on_each_pair's_order": {"agree": 9, "disagree": 0, "too_close_to_tell": 1}, "mean_difference": -0.458, "mean_absolute_difference_as_percent_of_the_mean_size": 10.8}, "HSE06 against r²SCAN+rVV10": {"on_each_pair's_order": {"agree": 9, "disagree": 0, "too_close_to_tell": 1}, "mean_difference": 1.15, "mean_absolute_difference_as_percent_of_the_mean_size": 27.2}}}, {"quantity": "the barrier to uniform reversal by the tetragonal structure, in meV per formula unit"}, {"quantity": "the barrier to uniform reversal across the cation planes, in meV per formula unit"}, {"quantity": "the barrier on the lowest free path found, in meV per formula unit"}, {"quantity": "the polarisation that reverses by the tetragonal structure, in μC/cm²", "methods_and_checks": ["DFT, from structures that the learned potential PET-MAD proposed. Each semilocal functional has its own relaxations, and any other method is a single point on those of r²SCAN+rVV10. A film is a bulk cell, strained from its own composition's stress-free polar phase. The nearest checks against measurements follow, for r²SCAN+rVV10. The polarisation by the tetragonal route, against spontaneous ones inferred from Y-doped HfO2 films: 12% off on 3 values (mark 20%). This met our marks. That polarisation, against √3 times the remanent one of (111) HfO2 films with Ce, Y or Zr: 2.1 times as large on 5 values (mark 20%); the changes are 46% off; 2 of 2 go the right way. This missed our marks. A remanent value counts only the part of a film that is polar and switches."], "agreement": {"margin": 0.3, "all methods": {"on_each_pair's_order": {"agree": 7, "disagree": 0, "too_close_to_tell": 3}}, "r²SCAN against r²SCAN+rVV10": {"on_each_pair's_order": {"agree": 7, "disagree": 0, "too_close_to_tell": 3}, "mean_difference": -1.82, "mean_absolute_difference_as_percent_of_the_mean_size": 3.7}, "PBEsol against r²SCAN+rVV10": {"on_each_pair's_order": {"agree": 8, "disagree": 0, "too_close_to_tell": 2}, "mean_difference": 0.36, "mean_absolute_difference_as_percent_of_the_mean_size": 0.7}}}, {"quantity": "the polarisation that reverses across the cation planes, in μC/cm²", "methods_and_checks": ["DFT, from structures that the learned potential PET-MAD proposed. Each semilocal functional has its own relaxations, and any other method is a single point on those of r²SCAN+rVV10. A film is a bulk cell, strained from its own composition's stress-free polar phase. The nearest checks against measurements follow, for r²SCAN+rVV10. The polarisation by the tetragonal route, against spontaneous ones inferred from Y-doped HfO2 films: 12% off on 3 values (mark 20%). This met our marks. That polarisation, against √3 times the remanent one of (111) HfO2 films with Ce, Y or Zr: 2.1 times as large on 5 values (mark 20%); the changes are 46% off; 2 of 2 go the right way. This missed our marks. A remanent value counts only the part of a film that is polar and switches."], "agreement": {"margin": 0.3, "all methods": {"on_each_pair's_order": {"agree": 9, "disagree": 0, "too_close_to_tell": 1}}, "r²SCAN against r²SCAN+rVV10": {"on_each_pair's_order": {"agree": 9, "disagree": 0, "too_close_to_tell": 1}, "mean_difference": 1.26, "mean_absolute_difference_as_percent_of_the_mean_size": 1.9}, "PBEsol against r²SCAN+rVV10": {"on_each_pair's_order": {"agree": 9, "disagree": 0, "too_close_to_tell": 1}, "mean_difference": -0.14, "mean_absolute_difference_as_percent_of_the_mean_size": 0.2}}}]}